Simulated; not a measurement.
{"title": "CF₂ leaving (*Si)CF₃, on Si(100)-(2×1), with one F on each dimer atom (after 2 F₂)", "sort": "elimination of a divalent product", "process": "chemical etching, by neutral molecules or atoms in a vacuum, with no ions, light or solvent", "equation": "(*Si)CF₃ → *SiF + CF₂(g)", "notation": "A star marks an atom that is bound to the rest of the solid, a dot a dangling bond, and (g) one molecule or atom in the gas.", "surface": "Si(100)-(2×1), with one F on each dimer atom. C took the place of the reacting Si atom. The surface had already been through (*Si)₂(*SiF)CF + F₂(g) → (*Si)₂CF₂ + *SiF₂. Then came (*Si)₂CF₂ + F₂(g) → (*Si)CF₃ + *SiF. Each earlier step gave the lowest such product that a search found, whatever its barrier.", "series": [{"series": "A surface atom hands back one end group and leaves with two (the surface: Si(100)-(2×1), with one F on each dimer atom; the site: 1; the atom's end groups: F₃; the atom's bonds to the solid: 1; the earlier steps: 2 × F₂; the group that moves: F)", "what_changes": "the reacting element", "here": "C"}, {"series": "A surface atom hands back one end group and leaves with two (the surface: Si(100)-(2×1), with one X on each dimer atom; the site: 1; the atom's end groups: X₃; the atom's bonds to the solid: 1; the earlier steps: 2 × X₂; the reacting element: C; the group that moves: X)", "what_changes": "the halogen X", "here": "F"}], "method": {"slab": "The slab was cut from the bulk crystal, with 7 atomic layers and an H-capped back. The lowest 2 layers and their H are held. For this record DFT relaxed all but the 32 held atoms of the slab's 84 (Si₅₅CH₁₆F₁₂), in a periodic cell of 10.87 by 10.87 Å at 90° (1.18 nm²) that is 25 Å high. The cell's sides and the held atoms' places were set beforehand, with our DFT code, another plane-wave PAW code.", "dft": "Plane-wave PAW DFT in VASP 6.6.1, with a cutoff of 500 eV, a 2×2 mesh of k-points shifted from Γ by 0.5 and 0.5 of a step, Gaussian smearing of 0.01 eV and a dipole correction. Each gas is one molecule in a box, at the same cutoff. The PAW datasets are VASP's C_GW_new, F_GW_new, H_GW and Si, whose projectors are applied in real space on slabs. Structures were converged on r²SCAN+rVV10's own forces, to 0.03 eV/Å unless a doubt says otherwise, by our optimiser, in which a learned potential only chooses the next point. Each energy is then a single point from a fresh start, with its total moment held at a whole number. Where a closed shell on a slab had orbitals that polarise easily, or a narrow gap, a start with opposed moments was tried too, and a triplet if that won, if the gap was narrow or, in r²SCAN+rVV10, if one atom had filled and empty levels close together. A molecule with a small gap was tried at other total moments. Other methods began from r²SCAN+rVV10's moments, and on a slab kept an open shell's total. The lowest state is given, and that search can miss a lower one. The values in HSE06-D3(BJ), rev-vdW-DF2 and RPBE are such single points on r²SCAN+rVV10's structures, and not those methods' own minima or saddles. RPBE has no dispersion term, so can put a state that dispersion binds, as it does a large adsorbed molecule, far too high. Short launches in RPBE start each run, seed its spins, and print the charges of r²SCAN+rVV10's orbitals, which they then hold still. Their energies and forces, of which VASP can warn, aren't used. HSE06's exact exchange is on VASP's coarser grid (PRECFOCK = Fast), which by an estimate puts about 1% of such cases off by 0.02 to 0.05 eV, or over 10% of a small value.", "search": "Paths were searched with the potential PET-MAD (PET-MAD-S 1.6, learned from r²SCAN without spin), with D3(BJ) added. From 3 choices of reacting atoms it relaxed 98 poses with the bonds half made, tried to climb from 5 of them to saddles, and drove the bonds from 10 other starts, and found 9 paths, repeats included. 6 of the lowest paths were then tried in DFT. The record gives the lowest, preferring those without side reactions. Each saddle has a negative curvature in DFT, and was followed down on both sides. A lower path, or another reaction altogether, may exist. Beside those counts, a second search from 24 new starts, with another learned potential, offered DFT two further paths. The path that is given came from it. The lowest product was also sought by a second search, from new starts.", "clusters": "A value “on a cluster” is the slab's in HSE06-D3(BJ), plus the named method's less HSE06-D3(BJ)'s on CH12F4Si7, which is cut from each structure around the reacting atoms, with H on its 12 cut bonds. A gas is its own cluster. Those runs are PySCF's, all-electron and scalar-relativistic (X2C), with density fitting and no counterpoise correction. The functionals are in x2c-TZVPPall with added diffuse functions, and the VV10 and rVV10 terms are evaluated on densities that were converged without them. Whatever the cluster leaves out, such as most of a molecule's binding by dispersion, stays the hybrid's. As a test of the cut, the change from r²SCAN+rVV10 to HSE06-D3(BJ) in the reaction energy differs by 0.14 eV between cluster and slab, or 10% of that value. In six steps of deposition, ωB97M-V's values on a cluster lay a mean 0.07 eV (6%) from its values on the whole slab in our DFT code, mostly binding more, and 0.19 eV (25%) for one adsorption.", "zero_point_terms": "They are harmonic, from the vibrations of 8 atoms at and around the reacting bonds, with all the others held. DFT's are from central differences of 0.03 Å, which soften the turning of an X–H, so that a free H₂'s or HF's reads up to about 200i cm⁻¹. "}, "known_errors": ["Against seven measured activation energies of eliminations from silanes, halodisilanes and germanes in the gas, r²SCAN+rVV10 with zero-point terms was off by 0.18 eV on average (8%), and missed our mark on the changes between like reactions (0.28 eV off, or about 100% of their mean size). On those molecules ωB97M-V (7%) and CCSD(T) (5%) met our marks. Taking SiF₂, SiCl₂, GeCl₂ or GeBr₂ out of a whole dimer on a perfect (100) terrace needed about twice the energy that their measured desorption temperatures imply (2.1 eV or 93% more, for an assumed prefactor of 10¹⁴ per second), which missed our mark, so a real face probably loses them by another route. These checks, and any counts of repeated searches, are from calculations in our DFT code, another code. The quickest 26 of 28 steps that were searched afresh in both codes had the same sort of outcome, though in one a search found only a part of the path. Their r²SCAN+rVV10 barriers and other energies differed by a mean 0.018 eV (under 2%), and by at most 0.05 eV but for two reaction energies (0.13 and 0.28 eV), whose searches probably found different products. The other 2 weren't compared.", "In a random 44 steps with a whole barrier, a harder search from another seed moved that by a mean 0.04 eV (3%), and lowered no highest saddle by over 0.05 eV, but in two it found only a barrier 0.3 or 0.5 eV (5 or 48%) higher. Of eight with a partial or stray path, it lowered one by 1.05 eV (75% of those barriers' mean). Of 11 with no barrier, it gave a saddle in one. ", "Energies are electronic ones, extrapolated to no smearing, with no zero-point, thermal or entropy terms and no spin–orbit coupling. They hold for this slab and coverage, and the slab's size wasn't varied for this case.", "A surface that earlier steps prepared may not be in its lowest form. ", "The earlier steps leave the group in a pit, where its neighbours' new atoms can press on it, and its leaving relieves that strain. "], "doubts": ["Some of these results are doubtful; see the notes after them."], "reacting_bonds": {"mechanism_searched": "The reacting C atom hands F to the Si atom below it, and leaves.", "site_and_mechanism": "directly", "bonds_to_form": ["Si48–F83"], "bonds_to_break": ["C49–F83", "C49–Si48"]}, "outcome": "Two saddles were found on the path. The step's largest rise is from the surface before the step to the products apart.", "values": [{"quantity": "barrier, for a part of the step", "definition": "The energy of saddle 2 less that of the surface before the step. It's the path's largest rise from a minimum to a later saddle. Each method takes its own largest such value, among the sound states that it calculated, so in rev-vdW-DF2, RPBE and ωB97M-V on a cluster it's from intermediate 1 to saddle 2.", "eV": {"r²SCAN+rVV10": 1.35, "HSE06-D3(BJ)": 1.5, "rev-vdW-DF2": 1.31, "RPBE": 1.26, "ωB97M-V on a cluster": 1.58}, "agreement": "The slab's 3 methods with dispersion span 0.19 eV, or 14% of r²SCAN+rVV10's value.", "zero_point_term_to_add_eV": {"r²SCAN+rVV10": -0.05}}, {"quantity": "reverse barrier, for a part of the step", "definition": "The energy of saddle 1 less that of intermediate 1. It's the largest such rise on the way back from the path's end.", "eV": {"r²SCAN+rVV10": 1.24, "HSE06-D3(BJ)": 1.28, "rev-vdW-DF2": 1.26, "RPBE": 1.23, "ωB97M-V on a cluster": 1.47}, "agreement": "The slab's 3 methods with dispersion span 0.04 eV, or 3% of r²SCAN+rVV10's value.", "zero_point_term_to_add_eV": {"r²SCAN+rVV10": -0.02}}, {"quantity": "largest rise", "definition": "Each method's own largest rise from one state to a later one, between the reactants and the products, among the states that it calculated. In r²SCAN+rVV10 it's from the surface before the step to the products apart.", "eV": {"r²SCAN+rVV10": 1.4, "HSE06-D3(BJ)": 1.5, "rev-vdW-DF2": 1.32, "RPBE": 1.26, "ωB97M-V on a cluster": 1.58}, "agreement": "The slab's 3 methods with dispersion span 0.18 eV, or 13% of r²SCAN+rVV10's value.", "zero_point_term_to_add_eV": {"r²SCAN+rVV10": -0.12}}, {"quantity": "reaction energy", "definition": "The energy of the products apart less that of the surface before the step. It's negative where the step releases energy. The surface after was relaxed from this path's end, and may not be in its lowest form.", "eV": {"r²SCAN+rVV10": 1.4, "HSE06-D3(BJ)": 1.25, "rev-vdW-DF2": 1.24, "RPBE": 0.38, "ωB97M-V on a cluster": 1.0}, "agreement": "The slab's 3 methods with dispersion agree on the sign, and span 0.16 eV, or 11% of r²SCAN+rVV10's value. RPBE, without dispersion, has the same sign as r²SCAN+rVV10.", "zero_point_term_to_add_eV": {"r²SCAN+rVV10": -0.12}}, {"quantity": "reaction energy before anything leaves", "definition": "The energy of the path's end less that of the surface before the step.", "eV": {"r²SCAN+rVV10": 0.99, "HSE06-D3(BJ)": 0.99, "rev-vdW-DF2": 0.92, "RPBE": 0.56, "ωB97M-V on a cluster": 0.7}, "agreement": "The slab's 3 methods with dispersion agree on the sign, and span 0.07 eV, or 7% of r²SCAN+rVV10's value. RPBE, without dispersion, has the same sign as r²SCAN+rVV10.", "zero_point_term_to_add_eV": {"r²SCAN+rVV10": -0.08}}, {"quantity": "desorption energy of what leaves", "definition": "The energy of the products apart less that of the path's end. It includes the surface's relaxation afterwards, and no barrier to it was searched for.", "eV": {"r²SCAN+rVV10": 0.41, "HSE06-D3(BJ)": 0.26, "rev-vdW-DF2": 0.33, "RPBE": -0.18, "ωB97M-V on a cluster": 0.29}, "agreement": "The slab's 3 methods with dispersion agree on the sign, and span 0.15 eV, or 37% of r²SCAN+rVV10's value. RPBE, without dispersion, has the opposite sign to r²SCAN+rVV10.", "zero_point_term_to_add_eV": {"r²SCAN+rVV10": -0.05}}], "notes": ["Where two minima follow each other on the path, the saddle between them wasn't located. They can differ in conformation or in bonding.", "A separate search over sites and conformers found no product of this equation alone that lies more than 0.05 eV below this path's.", "No rate is given, since the barrier or the vibrations that were calculated don't support one."], "states": {"about": "All of these are r²SCAN+rVV10's, unless a key names another method. An atom's number is its place in the cell, and a bonded neighbour is any atom within about 1.3 times the sum of the covalent radii, which at a saddle can be a mere contact. Energies count from the surface before the step, with any arriving gas far away. An imaginary wavenumber is from DFT's curvature along a direction that the optimiser's model gave, so its size is roughly a lower limit. Stiff vibrations are the harmonic ones above 1300 cm⁻¹, of the atoms around the reacting bonds alone. A slab's gap and edges are those of the whole thin slab at its k-points, surface states and underside included, so they aren't the material's own. Those points omit Γ, so they can overstate even the slab's gap, and serve only to compare states. Where a molecule has no bound empty level, its LUMO is a state of its box. The dipole is the whole cell's, and is positive where its positive end is on top. Bader's charges are left out where their basins were doubtful, and on a slab with covalent bonds between like atoms, where their signs can mislead. Hirshfeld's are on another scale, and are usually several times smaller. ", "in_order": [{"state": "the surface before the step", "is": "a minimum", "energy_eV": 0.0, "lengths_Å": {"Si48–F83": 2.66, "C49–F83": 1.37, "C49–Si48": 1.98}, "bonded_neighbours_Å": {"Si48": "C49 1.98, Si33 2.36, Si56 2.36, Si36 2.40", "C49": "F73 1.33, F81 1.37, F83 1.37, Si48 1.98", "F83": "C49 1.37"}, "hirshfeld_charges_e": {"Si48": 0.07, "C49": 0.18, "F83": -0.07}, "gap_eV": {"r²SCAN+rVV10": 1.6, "HSE06-D3(BJ)": 2.06}, "band_edges_from_the_vacuum_eV": {"r²SCAN+rVV10": {"highest_filled": -6.85, "lowest_empty": -5.26}, "HSE06-D3(BJ)": {"highest_filled": -7.23, "lowest_empty": -5.17}}, "dipole_e_Å": -1.05}, {"state": "the path's start", "is": "a minimum", "energy_eV": 0.0, "lengths_Å": {"Si48–F83": 2.66, "C49–F83": 1.37, "C49–Si48": 1.98}}, {"state": "saddle 1", "is": "a saddle", "energy_eV": 1.31, "lengths_Å": {"Si48–F83": 1.86, "C49–F83": 2.1, "C49–Si48": 1.93}, "angles_deg": {"C49–F83–Si48": 58, "C49–Si48–F83": 67}, "stiff_vibrations_per_cm": [1333], "bonded_neighbours_Å": {"Si48": "F83 1.86, C49 1.93, Si56 2.35, Si33 2.36, Si36 2.54", "C49": "F73 1.27, F81 1.28, Si48 1.93", "F83": "Si48 1.86"}, "hirshfeld_charges_e": {"Si48": 0.1, "C49": 0.24, "F83": -0.2}, "gap_eV": {"r²SCAN+rVV10": 1.48, "HSE06-D3(BJ)": 1.93}, "dipole_e_Å": -0.83}, {"state": "intermediate 1", "is": "a minimum", "energy_eV": 0.07, "lengths_Å": {"Si48–F83": 1.68, "C49–F83": 2.42, "C49–Si48": 1.92}, "bonded_neighbours_Å": {"Si48": "F83 1.68, C49 1.92, Si33 2.33, Si36 2.42", "C49": "F73 1.37, F81 1.37, Si48 1.92, Si56 2.00", "F83": "Si48 1.68"}, "hirshfeld_charges_e": {"Si48": 0.22, "C49": 0.02, "F83": -0.14}, "gap_eV": {"r²SCAN+rVV10": 1.53, "HSE06-D3(BJ)": 2.0}, "dipole_e_Å": -1.05, "other_bonds_since_the_reactants": "C49–Si56 formed, and Si48–Si56 parted"}, {"state": "saddle 2", "is": "a saddle", "energy_eV": 1.35, "lengths_Å": {"Si48–F83": 1.68, "C49–F83": 2.36, "C49–Si48": 1.97}, "angles_deg": {"C49–F83–Si48": 55, "C49–Si48–F83": 80}, "bonded_neighbours_Å": {"Si48": "F83 1.68, C49 1.97, Si56 2.39, Si33 2.45, Si36 2.56", "C49": "F81 1.28, F73 1.30, Si48 1.97", "F83": "Si48 1.68"}, "hirshfeld_charges_e": {"Si48": 0.14, "C49": 0.21, "F83": -0.2}, "gap_eV": {"r²SCAN+rVV10": 1.11, "HSE06-D3(BJ)": 1.64}, "dipole_e_Å": -0.81}, {"state": "intermediate 2", "is": "a minimum", "energy_eV": 1.34, "lengths_Å": {"Si48–F83": 1.67, "C49–F83": 2.36, "C49–Si48": 2.05}}, {"state": "the path's end", "is": "a minimum", "energy_eV": 0.99, "lengths_Å": {"Si48–F83": 1.61, "C49–F83": 2.98, "C49–Si48": 3.54}, "bonded_neighbours_Å": {"Si48": "F83 1.61, Si56 2.35, Si33 2.35, Si36 2.41", "C49": "F81 1.29, F73 1.30", "F83": "Si48 1.61"}, "hirshfeld_charges_e": {"Si48": 0.17, "C49": 0.16, "F83": -0.18}, "gap_eV": {"r²SCAN+rVV10": 1.57, "HSE06-D3(BJ)": 2.04}, "dipole_e_Å": -0.84}, {"state": "the surface after the step", "is": "a minimum", "lengths_Å": {"Si48–F83": 1.61}, "bonded_neighbours_Å": {"Si48": "F83 1.61, Si56 2.34, Si33 2.35, Si36 2.40", "F83": "Si48 1.61"}, "hirshfeld_charges_e": {"Si48": 0.18, "F83": -0.18}, "gap_eV": {"r²SCAN+rVV10": 1.56, "HSE06-D3(BJ)": 2.03}, "band_edges_from_the_vacuum_eV": {"r²SCAN+rVV10": {"highest_filled": -6.84, "lowest_empty": -5.28}, "HSE06-D3(BJ)": {"highest_filled": -7.2, "lowest_empty": -5.17}}, "dipole_e_Å": -1.04}, {"state": "the leaving gas", "is": "a molecule of CF₂", "bonded_neighbours_Å": {"C49": "F73 1.31, F81 1.31"}, "hirshfeld_charges_e": {"C49": 0.11}, "homo_lumo_gap_eV": {"r²SCAN+rVV10": 4.25, "HSE06-D3(BJ)": 5.7}}]}, "structures": {"about": "Positions in Å of the reacting groups and the atoms that hold them, with the vacuum along +z. The minima and saddles are r²SCAN+rVV10's. The slab is periodic in its plane, so two bonded atoms may be printed a cell apart.", "the path's start": "Si33 -0.08 5.41 12.43; Si36 2.74 2.85 12.41; Si48 1.18 3.99 13.82; C49 1.29 5.12 15.44; Si56 0.39 2.07 14.95; F73 2.09 4.69 16.42; F81 1.56 6.45 15.25; F83 0.02 5.11 15.94", "saddle 1": "Si33 -0.07 5.45 12.40; Si36 2.64 2.90 12.47; Si48 0.91 3.99 13.98; C49 1.67 5.01 15.43; Si56 0.45 1.94 15.02; F73 2.12 4.47 16.49; F81 1.47 6.27 15.62; F83 -0.37 4.56 15.20", "saddle 2": "Si33 0.02 5.39 12.44; Si36 2.67 2.82 12.55; Si48 1.13 4.07 14.18; C49 2.22 3.90 15.81; Si56 0.38 1.95 14.96; F73 2.75 2.82 16.30; F81 2.23 4.79 16.73; F83 0.31 5.14 15.19", "the path's end": "Si33 -0.09 5.40 12.37; Si36 2.73 2.86 12.42; Si48 1.13 4.00 13.81; C49 2.49 3.12 16.96; Si56 0.40 2.10 14.97; F73 2.75 2.39 18.00; F81 2.48 4.34 17.38; F83 1.38 5.07 15.00"}, "notes_on_the_results": {"doubts": ["C49–Si48 parted between intermediate 2 and the path's end, where no saddle was located, so the saddles given are those of other parts of the step.", "By intermediate 1, Si48–Si56 parted too. The equation doesn't show that, and the energies include it.", "Another proposed path, which might be lower, came to nothing in DFT. What was to leave only moved into another bond."]}, "run_times": ["search for the lowest product with the learned potential PET-MAD and D3(BJ), 3 runs (82 to 84 atoms): 113 to 157 s each on 16 vCPUs (AMD EPYC, Intel Xeon).", "relaxations with the learned potential PET-MAD and D3(BJ) (84 atoms): 433 s on 8 vCPUs (AMD EPYC).", "search for the step's paths with the learned potential PET-MAD and D3(BJ) (84 atoms): 2,839 s on 16 vCPUs (AMD EPYC).", "starts for a second search with the learned potential PET-MAD and D3(BJ) (84 atoms): 359 s on 8 vCPUs (AMD EPYC).", "searches for saddles and their ends with a learned potential, and not DFT (84 atoms): 35 s on one shared H100.", "single points on a second search's paths with the learned potential PET-MAD and D3(BJ) (84 atoms): 41 s on 4 vCPUs (AMD EPYC).", "first guesses at the step's saddles with the learned potential PET-MAD and D3(BJ) (84 atoms): 384 s on 16 vCPUs (AMD EPYC).", "relaxations with a learned potential, and not DFT (81 atoms): 9 s on one shared H100.", "checks of the proposed structures with the learned potential PET-MAD and D3(BJ) (84 atoms): 31 s on 8 vCPUs (AMD EPYC).", "single points of a molecule or a capped cluster in HSE06-D3(BJ), ωB97M-V, r²SCAN+rVV10, in a triple-zeta basis, in PySCF, 5 runs (24 atoms): 209 to 301 s each on 16 vCPUs (AMD EPYC, Intel Xeon).", "single points of a molecule or a capped cluster in HSE06-D3(BJ), ωB97M-V, r²SCAN+rVV10, in a triple-zeta basis, in PySCF, 2 runs (3 to 21 atoms): 16 to 197 s each on 8 vCPUs (AMD EPYC)."]}